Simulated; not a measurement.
{"formula": "Rb3TlV2Cl9", "space_group": "C2/m", "property": "effective masses", "method": {"name": "r²SCAN+U+rVV10 without spin–orbit coupling or phonons, as the bare bands' conductivity masses, averaged over each edge's carriers at 300 K", "program": "The DFT code and BoltzTraP2 26.3.1"}, "notes": ["A carrier's mass is the harmonic mean over directions.", "The distance to the next band is the least at one k-point, among the states within 0.1 eV of the edge.", "The moments are held in their order, which a real crystal may have lost at 300 K. Another order, even of nearly the same energy, can halve or double a heavy mass.", "Values are capped at 50 mₑ. A heavier mass is only rough, and the interpolation's noise can make it far too light.", "These masses can depend strongly on the U, and with the same U two codes differed by a quarter in one of our tests. Real carriers in such a crystal may hop as small polarons, which are left out.", "The remaining notes are on the crystal's structure and ground state.", "In our tests on five chlorides and bromides, the gap in r²SCAN with a U was up to 1.5 eV too narrow.", "r²SCAN+U+rVV10 can choose the wrong magnetic order, or give one to a crystal that really has none.", "With a U, an order of the d orbitals can distort a crystal far more than it really does."], "caution": "Some of these results are doubtful; see the notes after them.", "values": {"electron_mass_mₑ": 42, "electron_masses_by_direction_mₑ": {"at 19° from [101]": 16, "along b": "over 50", "at 7° from [10−1]": "over 50"}, "electron_density_of_states_mass_mₑ": 11, "effective_density_of_conduction_states_at_300_K_per_cm3": 9.5e+20, "distance_to_the_next_conduction_band_of_its_spin_eV": 1.9, "hole_mass_mₑ": "over 50", "hole_masses_by_direction_mₑ": {"at 8° from the normal to the bc plane": 45, "along b": "over 50", "at 8° from c": "over 50"}, "hole_density_of_states_mass_mₑ": 15, "effective_density_of_valence_states_at_300_K_per_cm3": 1.4e+21, "distance_to_the_next_valence_band_of_its_spin_eV": 0.48}, "structure": {"cell": {"a": 12.161, "b": 7.108, "c": 9.95, "beta": 90.42}, "sites": [["Rb", "2a", 0, 0, 0], ["Rb", "4i", 0.3315, 0, 0.2793], ["Tl", "2c", 0, 0, 0.5], ["V", "4i", 0.3353, 0, 0.8525], ["Cl", "2b", 0, 0.5, 0], ["Cl", "4e", 0.25, 0.25, 0], ["Cl", "4i", 0.1728, 0, 0.7216], ["Cl", "8j", 0.0853, 0.259, 0.281]], "relaxed_in": "r²SCAN+U+rVV10 (U = 1 eV on V)", "starting_structure": "a calculated one from the Alexandria database"}, "ground_state": {"method": "r²SCAN+U+rVV10", "program": "dft", "energy_above_hull_meV_per_atom": 65, "magnetic_order": "antiferromagnetic"}, "notes_on_the_results": {"notes": ["Electrons: 16.4 mₑ at 19° from [101], 100 along b and 960 at 7° from [10−1], with a harmonic mean of 41.8. Their density-of-states mass, with all bands and valleys, is 11.2 mₑ. At the edge's own wavevector, the next band of its spin lies 2.12 eV higher. Among the states within 0.1 eV of the edge, that vertical distance falls to about 1.90 eV.", "Holes: 44.6 mₑ at 8° from the normal to the bc plane, 100 along b and 240 at 8° from c, with a harmonic mean of 83. Their density-of-states mass, with all bands and valleys, is 14.7 mₑ. At the edge's own wavevector, the next band of its spin lies 0.55 eV lower. Among the states within 0.1 eV of the edge, that vertical distance falls to about 0.48 eV.", "The gap of these bands, 0.19 eV, is well under HSE06's, 0.59, but HSE06 can overstate the gaps of such compounds, so either may be the nearer.", "The real crystal may be a metal, without these band edges.", "The magnetic cell is twice as large as the crystal's primitive cell. That folds the bands, so the next band can be the same one, brought from another wavevector.", "The remaining notes are on the crystal's structure and ground state.", "The crystal's relaxation began in space group P-3m1 with 15 atoms in the primitive cell, and didn't keep that symmetry."], "on_the_method": {"known_error": "We have no test on magnets or on bands as narrow as its electrons' and holes', whose masses depend strongly on the functional and the U, and whose real carriers often hop as small polarons."}}, "run_times": {"this_property": ["r²SCAN+U+rVV10 single point with band energies, 4 runs (30 atoms, 144 k-points, spin-polarised): from 2.1 min (bands at 23 k-points) to 9.9 min (bands at 320 k-points) on 16 vCPUs (Intel Xeon), summing to 22 min.", "BoltzTraP2, band interpolation and Boltzmann transport (30 atoms, 4 bands, 42 irreducible k-points): 2 s on 4 vCPUs (Intel Xeon).", "Together these used 5.8 vCPU-hours."]}}